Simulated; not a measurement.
{"molecule": "WF(NH2)", "what": "How amidofluorotungsten ionises, takes up an electron and breaks into ions, in the gas", "formula": "H2FNW", "ligands": {"NH2": "amido"}, "about": "Each species is calculated as one molecule in vacuum, in its lowest form found. Molecules are chosen to fill series, and some have never been made.", "series": ["The ions of MF(NH2), in the gas", "The ions of W(NH2)X, in the gas", "The ions of WFX, in the gas", "The ions of WFₙ(NH2), in the gas", "The ions of WF₂₋ₙ(NH2)ₙ, in the gas", "Ions by the loss of F from MF(NH2), in the gas", "Ions by the loss of X from W(NH2)X, in the gas", "Ions by the loss of F from WFX, in the gas", "Ions by the loss of F from WFₙ(NH2), in the gas", "Ions by the loss of NH2 from MF(NH2), in the gas", "Ions by the loss of NH2 from W(NH2)X, in the gas", "Ions by the loss of X from WFX, in the gas", "Ions by the loss of NH2 from WFₙ(NH2), in the gas"], "method": {"program": "PySCF 2.15.1, with density fitting. Our own code converges most of its orbitals, by direct minimisation, moves the atoms, and does some of its sums in a faster order.", "structures": "Relaxed in ωB97X-D3(BJ) and def2-TZVP (def2-SVP on C and H past 12 atoms), with core potentials beyond Kr, and with diffuse s and p functions for an anion. Differences of its forces gave the harmonic vibrations. Hirshfeld's charges and spins rest on spherical, spin-restricted Hartree–Fock atoms in their ground configurations, with fractional fillings.", "search": "A neutral's shapes, conformers and spins were searched with the learned potential OrbMol-v2, and then with DFT. Each ion was relaxed in its likely spins, first in def2-SVP, from the neutral's structure, from forms that the potential proposed and, with up to 8 atoms, from stretched and bent ones. It's the lowest form that any start reached, even if its bonds changed. Other isomers weren't searched for, and may lie lower.", "energies": "Differences of single points on those structures, with all electrons and scalar relativity (X2C), in x2c-TZVPPall with diffuse s, p and d functions (on H, x2c-TZVPall with a diffuse s). Each electronic state is the lowest found in ωB97X-D3(BJ), and the other methods start from it. Open shells are unrestricted, and so is a singlet where that was found to lower it. The main method is ωB97M-V, whose VV10 term is added after convergence, and B2GP-PLYP is a double hybrid. Each species has the spin that is lowest in ωB97M-V, unless all three other functionals put another lower. PBE0, and r²SCAN more so, tend to spread a hole or an extra electron too widely, which makes such ions too stable. An anion counts only if it holds its electron, in ωB97M-V and at its own structure, since the energy of one that doesn't depends on the basis.", "CCSD(T)": "On BHandHLYP's determinant of the same state, in x2c-QZVPPall with diffuse s to f functions (on H, x2c-TZVPPall with diffuse s and p). The empty orbitals are cut to the natural ones with fillings over about 10⁻⁴, and MP2 adds the rest. The valence is correlated, with the outer core of groups 1 to 12 and the filled d shell of groups 13 and 14. It isn't extrapolated to a complete basis.", "shared_terms": "Every method's value includes the same spin–orbit shift, from two-component X2C with Boettger's screening, in a split-valence basis, with 30% exact and 70% non-collinear Slater exchange, whose spin part is scaled where a transition metal's spin would otherwise change. In tests that scaling itself lowered a state by up to 0.14 eV (2% of an ionisation energy), and which states had it isn't recorded. The shift can also miss much of a degenerate level's lowering, which matters most in small radicals of heavy metals. Adiabatic values and thresholds are for 0 K, with the same unscaled zero-point energies. Vertical ones have none. An affinity is positive where the anion lies below the neutral.", "neutrals_whose_search_was_refined_in_PBE0-D3(BJ)_in_dft": ["WF", "NH2"]}, "checks_against_measurements": ["On 24 measured vertical ionisation energies of transition metals' compounds (d⁰ and d¹⁰ halides and oxides, metallocenes and two carbonyls), ωB97M-V is off by a mean of 0.22 eV (2.3%), which passes the limit of 5% that was set beforehand, as do its trends. It had no case like this one, so this counts as unchecked.", "On 23 measured adiabatic ionisation energies of transition metals' compounds (small oxides, carbonyls, Cp compounds and three monofluorides), ωB97M-V is off by a mean of 0.22 eV (2.9%), which passes the limit of 5% that was set beforehand, as do its trends. It had no case like this one, so this counts as unchecked.", "On 36 measured adiabatic electron affinities of transition metals' compounds (mostly oxides and carbonyls, with only two halides), ωB97M-V is off by a mean of 0.20 eV (9.8%), which passes the limit of 12% that was set beforehand, as do its trends. It had no case like this one, so this counts as unchecked.", "On 14 measured vertical detachment energies (two thirds of them of metal halides' closed-shell anions), ωB97M-V is off by a mean of 0.13 eV (2.7%), but that is too few to judge. It gave no value for 1 more. Its mean signed error is -2.0%, and its largest is 0.22 eV. Its differences between related molecules are 17% off, and 5 of the 5 that are clearly not zero have the right sign. The other methods' mean errors are PBE0-D3(BJ) 11.1% on 14, r²SCAN-D4 15.0% on 14, B2GP-PLYP-D3(BJ) 5.4% on 14, CCSD(T) 1.2% on 14.", "On 16 measured thresholds of dissociative ionisation (of halomethanes, three hydrides and three carbonyls), ωB97M-V is off by a mean of 0.25 eV (2.1%), which passes the limit of 3% that was set beforehand, as do its trends. It had no case like this one, so this counts as unchecked.", "Vertical affinities and the other thresholds have no check of their own."], "check_of_the_search": "120 of these molecules, of up to 25 atoms, were drawn at random and calculated again from other starts, with twice the search. Of 63 main-group ones, 59 kept their ionisation energies and adiabatic affinity within 0.05 eV (about 0.5% of an ionisation energy), and in 1 a value changed by over 0.2 eV or only one search found the ion. Of 57 with a transition metal, 54 kept their ionisation energies and adiabatic affinity within 0.05 eV (about 0.5% of an ionisation energy), and in none a value changed by over 0.2 eV or only one search found the ion.", "check_in_a_second_code": "Psi4 1.11 repeated ωB97M-V's single points for 56 small molecules drawn at random, from its own first guess and with no search for the electronic state. Of 99 adiabatic ionisation energies and affinities, 88 agree within 0.02 eV (about 0.2% of an ionisation energy, or 1% of an affinity), and 9 differ by over 0.1 eV. In 8 of those Psi4's total energies are the higher, as they would be if it stopped in a higher state. The median difference is 0.3 meV. ", "doubts": ["Some of these results are doubtful; see the notes after them."], "ionisation": {"vertical_ionisation_energy": {"eV": {"ωB97M-V": 7.77, "PBE0-D3(BJ)": 7.39, "r²SCAN-D4": 7.18, "B2GP-PLYP-D3(BJ)": 7.6, "CCSD(T)": 7.57}, "agreement": "They agree on its sign, and span 0.59 eV (8% of ωB97M-V's).", "of_which_eV": {"spin–orbit": 0.24}}, "adiabatic_ionisation_energy": {"eV": {"ωB97M-V": 7.62, "PBE0-D3(BJ)": 7.24, "r²SCAN-D4": 7.03, "B2GP-PLYP-D3(BJ)": 7.47, "CCSD(T)": 7.47}, "agreement": "They agree on its sign, and span 0.59 eV (8% of ωB97M-V's).", "of_which_eV": {"zero-point": 0.03, "spin–orbit": 0.22}}, "the_ion's_relaxation_from_the_neutral's_structure_in_ωB97M-V_eV": -0.17, "the_orbital_that_is_emptied_in_ωB97M-V": {"percent_on": {"W 6s": 62, "W 5d": 34}, "rms_radius_Å": 1.7, "without_that_electron_it_is_a": "quartet"}}, "attachment": {"vertical_electron_affinity": {"eV": {"ωB97M-V": 0.17, "PBE0-D3(BJ)": 0.33, "r²SCAN-D4": 0.34, "B2GP-PLYP-D3(BJ)": 0.17, "CCSD(T)": 0.31}, "agreement": "They agree on its sign, and span 0.17 eV (100% of ωB97M-V's).", "of_which_eV": {"spin–orbit": -0.22}}, "adiabatic_electron_affinity": {"eV": {"ωB97M-V": 0.79, "PBE0-D3(BJ)": 0.88, "r²SCAN-D4": 0.88, "B2GP-PLYP-D3(BJ)": 0.8, "CCSD(T)": 0.95}, "agreement": "They agree on its sign, and span 0.16 eV (20% of ωB97M-V's).", "of_which_eV": {"zero-point": 0.02, "spin–orbit": -0.26}}, "anion's_vertical_detachment_energy": {"eV": {"ωB97M-V": 1.31, "PBE0-D3(BJ)": 0.99, "r²SCAN-D4": 0.88, "B2GP-PLYP-D3(BJ)": 1.19, "CCSD(T)": 1.24}, "agreement": "They agree on its sign, and span 0.43 eV (33% of ωB97M-V's).", "of_which_eV": {"spin–orbit": 0.02}}, "the_ion's_relaxation_from_the_neutral's_structure_in_ωB97M-V_eV": -0.64, "the_extra_electron's_orbital_in_the_relaxed_anion_in_ωB97M-V": {"percent_on": {"W 6s": 67, "W 5d": 26, "beyond the free atoms' filled and partly filled shells": 6}, "rms_radius_Å": 2.2, "without_that_electron_it_is_a": "quintet"}}, "breaking": {"a_threshold_is": "The least energy that an electron has to bring, for two parts at rest in their lowest forms. An ion can appear later than that, since no barrier or rate of breaking is calculated, and attachment happens only at the molecule's resonances, which aren't calculated either. A negative threshold means that the step gives out energy. To break a bond into neutrals or an ion pair, an electron usually has to excite the molecule first, which can take several eV more than the energy given. Only the breaks that are listed were calculated, and another, such as one within a ligand or the loss of H2 or HX, may need less.", "breaks": [{"parts": [{"species": "W(NH2)", "name": "amidotungsten", "spins": {"W(NH2)": "quartet", "W(NH2)⁺": "quintet", "W(NH2)⁻": "quintet"}, "in_ωB97M-V_eV": {"adiabatic ionisation energy": 6.98, "adiabatic electron affinity": 0.52}}, {"species": "F", "name": "fluorine atom", "spins": {"F": "doublet", "F⁺": "triplet", "F⁻": "singlet"}, "in_ωB97M-V_eV": {"adiabatic ionisation energy": 17.43, "adiabatic electron affinity": 3.34}}], "thresholds": [{"bond dissociation energy at 0 K": "WF(NH2) → W(NH2) + F", "eV": {"ωB97M-V": 6.13, "PBE0-D3(BJ)": 5.96, "r²SCAN-D4": 6.12, "B2GP-PLYP-D3(BJ)": 6.13, "CCSD(T)": 5.98}, "agreement": "They agree on its sign, and span 0.17 eV (3% of ωB97M-V's).", "of_which_eV": {"zero-point": -0.05, "spin–orbit": 0.07}}, {"dissociative ionisation": "e⁻ + WF(NH2) → W(NH2)⁺ + F + 2 e⁻", "eV": {"ωB97M-V": 13.11, "PBE0-D3(BJ)": 12.57, "r²SCAN-D4": 12.6, "B2GP-PLYP-D3(BJ)": 12.96, "CCSD(T)": 12.88}, "agreement": "They agree on its sign, and span 0.54 eV (4% of ωB97M-V's).", "of_which_eV": {"zero-point": -0.03, "spin–orbit": 0.26}, "dissociation_energy_of_WF(NH2)⁺_into_these_in_ωB97M-V_eV": 5.49}, {"dissociative ionisation": "e⁻ + WF(NH2) → W(NH2) + F⁺ + 2 e⁻", "eV": {"ωB97M-V": 23.56, "PBE0-D3(BJ)": 23.39, "r²SCAN-D4": 23.64, "B2GP-PLYP-D3(BJ)": 23.5, "CCSD(T)": 23.3}, "agreement": "They agree on its sign, and span 0.34 eV (1% of ωB97M-V's).", "of_which_eV": {"zero-point": -0.05, "spin–orbit": 0.07}, "dissociation_energy_of_WF(NH2)⁺_into_these_in_ωB97M-V_eV": 15.94}, {"dissociative attachment": "e⁻ + WF(NH2) → W(NH2)⁻ + F", "eV": {"ωB97M-V": 5.61, "PBE0-D3(BJ)": 5.36, "r²SCAN-D4": 5.43, "B2GP-PLYP-D3(BJ)": 5.67, "CCSD(T)": 5.39}, "agreement": "They agree on its sign, and span 0.31 eV (6% of ωB97M-V's).", "of_which_eV": {"zero-point": -0.08, "spin–orbit": 0.24}, "dissociation_energy_of_WF(NH2)⁻_into_these_in_ωB97M-V_eV": 6.4}, {"dissociative attachment": "e⁻ + WF(NH2) → W(NH2) + F⁻", "eV": {"ωB97M-V": 2.8, "PBE0-D3(BJ)": 2.74, "r²SCAN-D4": 2.83, "B2GP-PLYP-D3(BJ)": 2.78, "CCSD(T)": 2.64}, "agreement": "They agree on its sign, and span 0.19 eV (7% of ωB97M-V's).", "of_which_eV": {"zero-point": -0.05, "spin–orbit": 0.07}, "dissociation_energy_of_WF(NH2)⁻_into_these_in_ωB97M-V_eV": 3.59}, {"ion pair": "e⁻ + WF(NH2) → W(NH2)⁺ + F⁻ + e⁻", "eV": {"ωB97M-V": 9.77, "PBE0-D3(BJ)": 9.35, "r²SCAN-D4": 9.31, "B2GP-PLYP-D3(BJ)": 9.6, "CCSD(T)": 9.53}, "agreement": "They agree on its sign, and span 0.46 eV (5% of ωB97M-V's).", "of_which_eV": {"zero-point": -0.03, "spin–orbit": 0.27}}]}, {"parts": [{"species": "WF", "name": "tungsten monofluoride", "spins": {"WF": "sextet", "WF⁺": "quintet", "WF⁻": "quintet"}, "in_ωB97M-V_eV": {"adiabatic ionisation energy": 7.97, "adiabatic electron affinity": 1.36}}, {"species": "NH2", "name": "amino radical", "spins": {"NH2": "doublet", "NH2⁺": "triplet", "NH2⁻": "singlet"}, "in_ωB97M-V_eV": {"adiabatic ionisation energy": 11.11, "adiabatic electron affinity": 0.67}}], "thresholds": [{"bond dissociation energy at 0 K": "WF(NH2) → WF + NH2", "eV": {"ωB97M-V": 4.64, "PBE0-D3(BJ)": 4.17, "r²SCAN-D4": 4.01, "B2GP-PLYP-D3(BJ)": 4.62, "CCSD(T)": 4.44}, "agreement": "They agree on its sign, and span 0.63 eV (14% of ωB97M-V's).", "of_which_eV": {"zero-point": -0.15, "spin–orbit": 0.29}}, {"dissociative ionisation": "e⁻ + WF(NH2) → WF⁺ + NH2 + 2 e⁻", "eV": {"ωB97M-V": 12.61, "PBE0-D3(BJ)": 12.26, "r²SCAN-D4": 12.1, "B2GP-PLYP-D3(BJ)": 12.55, "CCSD(T)": 12.44}, "agreement": "They agree on its sign, and span 0.51 eV (4% of ωB97M-V's).", "of_which_eV": {"zero-point": -0.14, "spin–orbit": 0.16}, "dissociation_energy_of_WF(NH2)⁺_into_these_in_ωB97M-V_eV": 4.99}, {"dissociative ionisation": "e⁻ + WF(NH2) → WF + NH2⁺ + 2 e⁻", "eV": {"ωB97M-V": 15.75, "PBE0-D3(BJ)": 15.27, "r²SCAN-D4": 15.09, "B2GP-PLYP-D3(BJ)": 15.7, "CCSD(T)": 15.57}, "agreement": "They agree on its sign, and span 0.66 eV (4% of ωB97M-V's).", "of_which_eV": {"zero-point": -0.21, "spin–orbit": 0.29}, "dissociation_energy_of_WF(NH2)⁺_into_these_in_ωB97M-V_eV": 8.13}, {"dissociative attachment": "e⁻ + WF(NH2) → WF⁻ + NH2", "eV": {"ωB97M-V": 3.28, "PBE0-D3(BJ)": 3.13, "r²SCAN-D4": 3.04, "B2GP-PLYP-D3(BJ)": 3.38, "CCSD(T)": 3.1}, "agreement": "They agree on its sign, and span 0.34 eV (10% of ωB97M-V's).", "of_which_eV": {"zero-point": -0.15, "spin–orbit": 0.26}, "dissociation_energy_of_WF(NH2)⁻_into_these_in_ωB97M-V_eV": 4.07}, {"dissociative attachment": "e⁻ + WF(NH2) → WF + NH2⁻", "eV": {"ωB97M-V": 3.97, "PBE0-D3(BJ)": 3.63, "r²SCAN-D4": 3.48, "B2GP-PLYP-D3(BJ)": 3.97, "CCSD(T)": 3.72}, "agreement": "They agree on its sign, and span 0.49 eV (12% of ωB97M-V's).", "of_which_eV": {"zero-point": -0.16, "spin–orbit": 0.29}, "dissociation_energy_of_WF(NH2)⁻_into_these_in_ωB97M-V_eV": 4.76}, {"ion pair": "e⁻ + WF(NH2) → WF⁺ + NH2⁻ + e⁻", "eV": {"ωB97M-V": 11.94, "PBE0-D3(BJ)": 11.72, "r²SCAN-D4": 11.57, "B2GP-PLYP-D3(BJ)": 11.9, "CCSD(T)": 11.72}, "agreement": "They agree on its sign, and span 0.37 eV (3% of ωB97M-V's).", "of_which_eV": {"zero-point": -0.15, "spin–orbit": 0.16}}]}], "notes": ["In ωB97M-V the lowest dissociative ionisation here is e⁻ + WF(NH2) → WF⁺ + NH2 + 2 e⁻, at 12.61 eV. It's the lowest in the other methods too.", "In ωB97M-V the lowest dissociative attachment here is e⁻ + WF(NH2) → W(NH2) + F⁻, at 2.80 eV. It's the lowest in the other methods too."]}, "structures": [{"species": "WF(NH2)", "spin": "triplet", "⟨S²⟩_in_ωB97M-V": 2.02, "spins_relaxed": ["singlet", "triplet", "quintet"], "electronic_energies_of_other_low_spins_over_this_one_eV": {"quintet": {"ωB97M-V": 0.15, "PBE0-D3(BJ)": -0.26, "r²SCAN-D4": -0.37, "B2GP-PLYP-D3(BJ)": 0.04}, "singlet": {"ωB97M-V": 0.35, "PBE0-D3(BJ)": 0.25, "r²SCAN-D4": -0.1, "B2GP-PLYP-D3(BJ)": 0.28, "note": "This is a mixture of spins (⟨S²⟩ is 1.00 in ωB97M-V), so the pure singlet's gap may differ much. It's probably about twice as large."}}, "starts_relaxed": {"by the learned potential": 78, "by DFT": 15}, "in_ωB97X-D3(BJ)": {"parts": [{"part": "W", "count": 1, "Hirshfeld_charge_e": 0.24, "Hirshfeld_spin": 2.0}, {"part": "F", "count": 1, "distances_Å": {"W–F": 1.85}, "Hirshfeld_charge_e": -0.21, "Hirshfeld_spin": 0.01}, {"part": "NH2", "count": 1, "distances_Å": {"W–N": 1.897}, "Hirshfeld_charge_e": -0.03, "Hirshfeld_spin": -0.01}], "angles_degrees": {"F–W–N": [153]}, "zero_point_energy_eV": 0.707, "harmonic_wavenumbers_cm⁻¹": "133 219 355 577 686 778 1532 3434 3684", "atoms_Å": "W 0.000 0.000 0.000; F 1.598 -0.744 -0.562; N -1.823 -0.089 0.517; H -2.559 -0.766 0.640; H -2.162 0.852 0.741"}}, {"species": "WF(NH2)⁺", "spin": "quartet", "⟨S²⟩_in_ωB97M-V": 3.77, "spins_relaxed": ["doublet", "quartet"], "starts_relaxed": {"by the learned potential": 40, "by DFT": 12}, "in_ωB97X-D3(BJ)": {"parts": [{"part": "W", "count": 1, "Hirshfeld_charge_e": 0.96, "Hirshfeld_spin": 2.95}, {"part": "F", "count": 1, "distances_Å": {"W–F": 1.812}, "Hirshfeld_charge_e": -0.12, "Hirshfeld_spin": 0.05}, {"part": "NH2", "count": 1, "distances_Å": {"W–N": 1.868}, "Hirshfeld_charge_e": 0.16, "Hirshfeld_spin": 0.0}], "angles_degrees": {"F–W–N": [137]}, "zero_point_energy_eV": 0.742, "harmonic_wavenumbers_cm⁻¹": "164 358 564 731 756 813 1551 3445 3580", "atoms_Å": "W 0.000 0.000 0.000; F 1.356 -1.082 -0.523; N -1.782 -0.202 0.523; H -2.368 -1.028 0.618; H -2.316 0.638 0.769"}}, {"species": "WF(NH2)⁻", "spin": "quartet", "⟨S²⟩_in_ωB97M-V": 3.79, "spins_relaxed": ["doublet", "quartet", "sextet"], "starts_relaxed": {"by the learned potential": 44, "by DFT": 13}, "in_ωB97X-D3(BJ)": {"parts": [{"part": "W", "count": 1, "Hirshfeld_charge_e": -0.33, "Hirshfeld_spin": 2.88}, {"part": "F", "count": 1, "distances_Å": {"W–F": 1.969}, "Hirshfeld_charge_e": -0.37, "Hirshfeld_spin": 0.06}, {"part": "NH2", "count": 1, "distances_Å": {"W–N": 1.989}, "Hirshfeld_charge_e": -0.3, "Hirshfeld_spin": 0.07}], "angles_degrees": {"F–W–N": [180]}, "zero_point_energy_eV": 0.688, "harmonic_wavenumbers_cm⁻¹": "45 145 510 529 599 623 1559 3508 3577", "atoms_Å": "W 0.000 0.000 0.000; F -0.614 -1.386 1.257; N 0.631 1.398 -1.267; H 0.969 2.318 -1.008; H 0.668 1.304 -2.276"}}], "notes_on_the_results": {"doubts": ["The methods disagree on the spin of WF(NH2): the quintet is lower in PBE0-D3(BJ) and r²SCAN-D4, by up to 0.37 eV. The relaxed WF(NH2) is taken as the triplet in every method.", "The methods disagree on the spin of WF(NH2): the singlet is lower in r²SCAN-D4, by up to 0.10 eV. The relaxed WF(NH2) is taken as the triplet in every method.", "The methods disagree on the spin of W(NH2): the sextet is lower in PBE0-D3(BJ) and r²SCAN-D4, by up to 0.19 eV. The relaxed W(NH2) is taken as the quartet in every method.", "In PBE0-D3(BJ) and r²SCAN-D4 the adiabatic affinity is above the vertical detachment energy, by up to 0.26 eV in electronic energy, which a method's own lowest structures and states couldn't give. These are single points on ωB97X-D3(BJ)'s, so at least one of the two values is poor there."]}, "run_times": ["search over shapes, conformers and spins, with the learned potential OrbMol-v2, 2 runs (4 to 5 atoms): 15 to 34 s each on 4 vCPUs (AMD EPYC).", "ωB97X-D3(BJ) relaxations of a neutral species, with its vibrations, and its single points in four functionals and with spin–orbit coupling, and its ions at that structure, its Hartree–Fock orbitals and its dipole in small fields, in PySCF, 5 runs (1 to 5 atoms): 14 to 1,052 s each on 4 vCPUs (AMD EPYC).", "CCSD(T) in a quadruple-zeta basis, in PySCF, 12 runs (2 to 5 atoms): 55 to 476 s each on 8 vCPUs (AMD EPYC, Intel Xeon).", "search over the ions' shapes, conformers and spins, with the learned potential OrbMol-v2, 3 runs (3 to 5 atoms): 16 to 31 s each on 4 vCPUs (AMD EPYC).", "ωB97X-D3(BJ) relaxations of a cation, with its vibrations, and its single points in four functionals and with spin–orbit coupling, in PySCF, 5 runs (1 to 5 atoms): 10 to 473 s each on 4 vCPUs (AMD EPYC).", "ωB97X-D3(BJ) relaxations of an anion, with its vibrations, and its single points in four functionals and with spin–orbit coupling, in PySCF, 5 runs (1 to 5 atoms): 13 to 550 s each on 4 vCPUs (AMD EPYC).", "CCSD(T) in a quadruple-zeta basis, in PySCF, 6 runs (1 to 3 atoms): 7 to 10 s each on 4 vCPUs (AMD EPYC)."]}